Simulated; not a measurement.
{"material": "amorphous SiO₂/largely crystalline HfO₂ with an oxide layer of 75% Ti and 25% Be", "family": "dipole layers between amorphous silica and largely crystalline hafnia", "design": {"dopant": "Ti", "codopant": "Be", "share": 25}, "added_cations_1e14_per_cm2": {"Be": 1.81, "Ti": 5.44}, "method": "Learned potentials made this structure. NEP89 quenched the two films, and PET-MAD relaxed them, and then, with every mass set to 25 u, melted the middle of the stack at 5000 K, held it at 3200 K for 4.5 ps, cooled it to 1400 K in 9 ps and then to 100 K, and relaxed it. r²SCAN at 500 eV (PAW, Γ point, dipole correction) then relaxed it for up to 12 steps, towards 0.12 eV/Å. Atoms tagged 0 stayed where the potentials put them, and those tagged 2 moved as one body. The undoped stacks' and crystalline oxides' values were calculated beforehand in the DFT code, with the same PAW files. A threshold shift is the vacuum step of a blank, which is the same stack with a layer of HfO₂, less this stack's.", "check_against_measurements": "This method missed its check: for six elements, differences between mean shifts were 0.32 V off, where 0.25 was allowed and predicting no change gives 0.44. That supports a large change's direction, and not its size. The other quantities are unchecked. No measured shift was compared for Be. Measured with Ti alone, in other stacks: about +0.25 V for 1 nm of its oxide (Maeng et al., Applied Physics Letters 96, 082905, 2010).", "limits": "There is no silicon channel, gate metal or fixed charge, and the layer was put at the interface by hand. The potentials have no explicit long-range electrostatics. PET-MAD's energies favour large dipoles more than r²SCAN's do, so it probably exaggerates differences between layers. The slab's free faces can set its gap. The melt's height is fixed by an assumed volume for each oxide, which the added thickness mostly repeats.", "note": "This is one small glass. Its step scatters from glass to glass by 0.6 to 1.2 V, depending on the layer, so only the mean of many is a prediction. A state's shares are as the DFT code divides it among the atoms, and another division would give other shares.", "zero_of_the_shifts": "The blank only adds HfO₂ to HfO₂, which should shift nothing, yet its vacuum step lies 0.26 ± 0.05 V from that of the stack with no layer, for an unknown cause. So the zero of these shifts is unsure by about that much, and those from the blank were mostly more negative than the measured ones. This layer's mean shift is negative from the blank and positive from the stack with no layer, so the calculation doesn't show which way it moves a threshold.", "threshold_shift_of_all_cells_V": {"mean": -0.066, "standard_error": 0.066, "cells": 126, "mean_from_the_stack_with_no_layer": 0.199}, "r2SCAN": {"vacuum_step_hafnia_less_silica_eV": -1.057, "slab_gap_eV": 3.04, "highest_filled_state_shares": {"Si": 0.0, "O": 0.95, "Hf": 0.04, "Be": 0.0, "Ti": 0.0}, "lowest_empty_state_shares": {"Si": 0.0, "O": 0.18, "Hf": 0.04, "Be": 0.0, "Ti": 0.78}, "threshold_shift_V": -0.722, "largest_force_left_eV_per_angstrom": 0.116, "dopants": {"Be": {"effective_coordination_number": 3.32, "oxygen_bond_angstrom": 1.574, "share_of_its_oxygens_on_Si": 0.71, "share_of_its_oxygens_on_Hf": 0.43}, "Ti": {"effective_coordination_number": 4.21, "oxygen_bond_angstrom": 1.872, "share_of_its_oxygens_on_Si": 0.31, "share_of_its_oxygens_on_Hf": 0.69}}, "Si_O_Si_bridges": 40, "oxygens_on_one_Si": 16, "O_O_bonds": 0}, "structure_from_the_learned_potentials": {"cell_angstrom": [10.5, 10.5, 29.0], "elements": "Si O O Si O O O O O O O O O O Si O O O O Si O Si O Si O O O Si O O Si O Si Si O O O O O Si O O Si Si Si Si Si O O O O O O Si Si O O O Si Si Si Si O O O O O O Si Si O O O O O Hf O O Hf Hf O O O Hf Hf O Hf O Hf O O Hf O O O O O O O O O O Hf Hf O Hf O Hf Hf Hf O O Hf O O O O O O O O Hf O O O O O O Hf O O Hf O Hf Hf O Hf O Hf Hf Hf O O O Be O O O O Ti O Ti O Ti Ti O O Be Ti O O O Ti O O O", "tags": "0110000011001011011111110101001001100110111010111110011011000011000001101222211212122212221112222212212111211111211122111211212112221111222121221111111111111111111111", "positions_angstrom": [[5.218, 5.362, 8.188], [1.486, 6.254, 11.809], [7.568, 1.932, 13.51], [4.324, 3.213, 6.3], [1.137, 1.319, 6.115], [6.629, 0.207, 6.318], [0.399, 10.289, 8.27], [4.559, 6.758, 7.629], [0.572, 4.338, 9.711], [2.58, 0.913, 13.04], [2.836, 3.386, 5.658], [2.194, 7.564, 6.845], [9.68, 6.257, 10.302], [7.838, 1.337, 8.435], [1.013, 2.819, 9.387], [8.695, 4.296, 14.042], [4.456, 1.588, 6.428], [9.018, 9.238, 9.923], [5.181, 6.807, 12.188], [4.774, 10.067, 14.967], [5.609, 5.819, 9.75], [4.521, 9.682, 9.605], [3.912, 10.43, 10.884], [7.327, 3.399, 14.188], [0.028, 6.51, 5.697], [6.173, 0.178, 15.598], [10.154, 7.907, 7.85], [0.291, 7.123, 11.149], [5.563, 3.87, 5.423], [4.366, 4.037, 7.722], [8.311, 1.071, 12.355], [4.326, 9.26, 6.477], [7.028, 4.199, 6.125], [9.626, 4.968, 9.329], [7.458, 7.46, 11.216], [3.38, 8.829, 8.841], [7.637, 2.713, 6.334], [0.476, 1.857, 15.818], [4.751, 10.02, 13.36], [1.472, 2.885, 6.394], [8.9, 3.794, 17.962], [5.542, 8.529, 10.09], [5.925, 7.114, 10.768], [0.607, 7.782, 6.527], [2.218, 5.131, 12.748], [0.201, 0.11, 6.648], [8.494, 8.702, 11.389], [9.083, 9.564, 17.915], [9.915, 1.209, 12.526], [7.022, 3.259, 15.763], [0.918, 8.228, 10.116], [1.792, 2.91, 7.986], [9.182, 0.542, 6.337], [9.522, 5.344, 15.032], [8.536, 2.248, 9.572], [9.522, 5.233, 7.746], [8.424, 3.889, 9.607], [1.847, 2.242, 10.622], [10.381, 8.952, 9.083], [7.81, 1.194, 6.833], [5.103, 0.162, 6.87], [3.623, 8.076, 7.416], [10.121, 1.984, 9.369], [7.899, 1.753, 10.949], [5.194, 0.178, 8.477], [0.514, 9.245, 5.813], [6.644, 5.122, 7.42], [0.252, 3.848, 5.921], [9.777, 5.136, 6.159], [4.048, 0.606, 12.352], [1.205, 3.927, 13.065], [8.309, 4.967, 5.438], [7.176, 1.936, 19.38], [5.399, 8.479, 21.752], [5.401, 5.76, 21.567], [1.903, 7.015, 23.149], [1.902, 5.761, 21.567], [4.852, 1.962, 12.219], [0.296, 8.478, 18.359], [5.397, 1.759, 23.141], [7.087, 9.951, 19.929], [3.648, 0.466, 23.505], [3.537, 9.84, 19.866], [7.148, 9.597, 22.038], [0.15, 4.352, 22.055], [1.897, 3.234, 21.759], [0.377, 3.048, 17.425], [7.146, 2.906, 23.575], [8.896, 1.759, 23.143], [8.899, 3.238, 21.762], [1.779, 4.627, 17.978], [8.89, 5.276, 19.413], [3.682, 4.861, 19.741], [7.148, 8.161, 23.571], [1.893, 0.511, 21.554], [8.903, 5.766, 21.574], [8.896, 0.512, 21.554], [1.901, 8.481, 21.751], [3.707, 1.997, 19.657], [0.147, 2.906, 23.577], [5.398, 0.508, 21.553], [1.857, 9.895, 17.672], [3.649, 4.349, 22.048], [2.034, 0.755, 19.405], [0.052, 1.699, 18.948], [1.888, 0.507, 15.917], [3.651, 8.163, 23.57], [3.789, 3.502, 18.062], [6.679, 6.519, 16.753], [8.761, 0.54, 19.32], [5.35, 2.13, 17.616], [3.683, 4.482, 12.309], [5.4, 7.013, 23.15], [5.639, 4.654, 17.834], [7.124, 4.501, 20.054], [3.867, 0.867, 15.569], [7.146, 0.465, 23.51], [3.653, 5.718, 23.522], [2.818, 5.892, 14.087], [8.111, 1.213, 17.225], [0.233, 9.832, 19.919], [3.65, 9.598, 22.034], [5.558, 6.287, 15.064], [10.23, 6.553, 14.215], [7.15, 5.718, 23.528], [3.429, 4.123, 16.141], [8.9, 8.484, 21.76], [7.493, 6.525, 18.669], [5.624, 5.787, 19.49], [5.4, 3.233, 21.756], [0.157, 5.719, 23.531], [1.896, 1.759, 23.142], [4.906, 10.227, 17.824], [1.146, 2.068, 12.434], [5.429, 0.756, 19.471], [2.821, 6.869, 16.679], [0.151, 9.6, 22.036], [0.145, 0.464, 23.511], [8.902, 7.016, 23.156], [3.679, 8.521, 17.754], [7.149, 4.352, 22.053], [2.262, 2.014, 17.649], [3.647, 2.907, 23.571], [0.154, 8.162, 23.57], [5.106, 0.87, 16.727], [10.344, 6.725, 19.177], [1.233, 9.589, 14.712], [6.999, 8.408, 16.552], [5.093, 7.288, 18.292], [1.634, 5.79, 19.522], [9.844, 8.07, 12.134], [4.804, 5.754, 13.608], [0.245, 4.467, 19.987], [7.881, 9.905, 16.331], [2.223, 5.426, 15.997], [4.116, 8.837, 15.75], [5.977, 4.108, 13.402], [4.825, 3.39, 12.515], [10.384, 8.36, 14.801], [0.125, 7.884, 16.476], [8.383, 5.907, 16.034], [0.279, 4.666, 15.886], [7.252, 2.782, 17.556], [7.928, 9.975, 12.23], [2.173, 7.481, 19.018], [8.933, 9.491, 14.956]]}, "structure_after_r2SCAN": {"cell_angstrom": [10.5, 10.5, 29.0], "elements": "Si O O Si O O O O O O O O O O Si O O O O Si O Si O Si O O O Si O O Si O Si Si O O O O O Si O O Si Si Si Si Si O O O O O O Si Si O O O Si Si Si Si O O O O O O Si Si O O O O O Hf O O Hf Hf O O O Hf Hf O Hf O Hf O O Hf O O O O O O O O O O Hf Hf O Hf O Hf Hf Hf O O Hf O O O O O O O O Hf O O O O O O Hf O O Hf O Hf Hf O Hf O Hf Hf Hf O O O Be O O O O Ti O Ti O Ti Ti O O Be Ti O O O Ti O O O", "tags": "0110000011001011011111110101001001100110111010111110011011000011000001101222211212122212221112222212212111211111211122111211212112221111222121221111111111111111111111", "positions_angstrom": [[5.218, 5.362, 8.188], [1.53, 6.204, 11.713], [7.505, 1.762, 13.482], [4.324, 3.213, 6.3], [1.137, 1.319, 6.115], [6.629, 0.207, 6.318], [0.399, 10.289, 8.27], [4.559, 6.758, 7.629], [0.572, 4.296, 9.72], [2.531, 0.772, 13.048], [2.836, 3.386, 5.658], [2.194, 7.564, 6.845], [9.699, 6.241, 10.267], [7.838, 1.337, 8.435], [1.016, 2.779, 9.389], [8.65, 4.109, 13.893], [4.456, 1.588, 6.428], [9.017, 9.207, 9.922], [5.167, 6.773, 12.153], [4.746, 9.802, 14.856], [5.608, 5.804, 9.74], [4.532, 9.664, 9.593], [3.855, 10.387, 10.844], [7.264, 3.253, 14.088], [0.028, 6.51, 5.697], [6.142, -0.08, 15.478], [10.154, 7.907, 7.85], [0.317, 7.088, 11.109], [5.563, 3.87, 5.423], [4.366, 4.037, 7.722], [8.287, 0.971, 12.314], [4.326, 9.26, 6.477], [7.028, 4.199, 6.125], [9.634, 4.936, 9.321], [7.472, 7.388, 11.19], [3.38, 8.829, 8.841], [7.637, 2.713, 6.334], [0.429, 1.609, 15.634], [4.702, 9.821, 13.249], [1.472, 2.885, 6.394], [8.851, 3.533, 17.813], [5.566, 8.52, 10.081], [5.927, 7.093, 10.751], [0.607, 7.782, 6.527], [2.226, 5.028, 12.613], [0.201, 0.11, 6.648], [8.497, 8.63, 11.371], [9.031, 9.298, 17.746], [9.888, 1.119, 12.471], [6.954, 3.131, 15.66], [0.927, 8.23, 10.106], [1.792, 2.91, 7.986], [9.182, 0.542, 6.337], [9.498, 5.128, 14.886], [8.535, 2.23, 9.577], [9.522, 5.233, 7.746], [8.428, 3.868, 9.612], [1.843, 2.161, 10.612], [10.381, 8.952, 9.083], [7.81, 1.194, 6.833], [5.103, 0.162, 6.87], [3.623, 8.076, 7.416], [10.118, 1.958, 9.368], [7.881, 1.706, 10.936], [5.194, 0.178, 8.477], [0.514, 9.245, 5.813], [6.644, 5.122, 7.42], [0.252, 3.848, 5.921], [9.777, 5.136, 6.159], [4.0, 0.482, 12.339], [1.206, 3.838, 12.954], [8.309, 4.967, 5.438], [7.14, 1.663, 19.218], [5.319, 8.211, 21.59], [5.321, 5.492, 21.405], [1.823, 6.747, 22.987], [1.822, 5.493, 21.405], [4.804, 1.835, 12.249], [0.243, 8.2, 18.2], [5.317, 1.491, 22.978], [7.022, 9.682, 19.761], [3.568, 0.198, 23.343], [3.46, 9.568, 19.703], [7.068, 9.329, 21.875], [0.07, 4.084, 21.893], [1.817, 2.966, 21.596], [0.323, 2.784, 17.254], [7.066, 2.638, 23.413], [8.816, 1.491, 22.981], [8.819, 2.97, 21.6], [1.726, 4.354, 17.818], [8.822, 5.003, 19.27], [3.594, 4.593, 19.592], [7.068, 7.893, 23.409], [1.813, 0.243, 21.392], [8.823, 5.497, 21.411], [8.816, 0.244, 21.392], [1.821, 8.213, 21.589], [3.641, 1.733, 19.492], [0.067, 2.638, 23.414], [5.318, 0.24, 21.391], [1.797, 9.632, 17.504], [3.569, 4.081, 21.885], [1.974, 0.486, 19.242], [-0.011, 1.42, 18.772], [1.857, 0.272, 15.756], [3.571, 7.895, 23.408], [3.734, 3.241, 17.901], [6.665, 6.274, 16.638], [8.715, 0.254, 19.165], [5.313, 1.881, 17.47], [3.68, 4.378, 12.147], [5.32, 6.745, 22.988], [5.518, 4.432, 17.684], [7.042, 4.238, 19.884], [3.844, 0.596, 15.469], [7.066, 0.197, 23.348], [3.573, 5.45, 23.36], [2.826, 5.741, 13.971], [8.088, 0.971, 17.045], [0.148, 9.558, 19.755], [3.57, 9.33, 21.871], [5.5, 6.058, 14.99], [10.232, 6.305, 14.048], [7.07, 5.45, 23.365], [3.333, 3.812, 15.959], [8.82, 8.216, 21.597], [7.439, 6.263, 18.538], [5.541, 5.54, 19.34], [5.32, 2.965, 21.594], [0.077, 5.45, 23.368], [1.816, 1.491, 22.98], [4.863, 9.969, 17.684], [1.129, 1.952, 12.416], [5.38, 0.494, 19.316], [2.838, 6.552, 16.567], [0.071, 9.331, 21.873], [0.065, 0.196, 23.348], [8.822, 6.748, 22.994], [3.629, 8.255, 17.61], [7.069, 4.084, 21.89], [2.194, 1.746, 17.484], [3.567, 2.639, 23.409], [0.074, 7.894, 23.407], [5.076, 0.611, 16.597], [10.283, 6.444, 19.009], [1.24, 9.316, 14.577], [6.974, 8.152, 16.382], [5.067, 7.075, 18.173], [1.575, 5.506, 19.359], [9.859, 8.011, 12.116], [4.791, 5.623, 13.499], [0.183, 4.193, 19.822], [7.859, 9.65, 16.177], [2.181, 5.161, 15.837], [4.093, 8.552, 15.606], [5.957, 3.979, 13.276], [4.8, 3.279, 12.413], [10.379, 8.118, 14.648], [0.133, 7.601, 16.316], [8.374, 5.71, 15.89], [0.22, 4.407, 15.741], [7.22, 2.514, 17.419], [7.9, 9.885, 12.199], [2.102, 7.214, 18.849], [8.933, 9.25, 14.813]]}, "run_times": ["melt and quench of 2 cells with the learned potential PET-MAD, 64 runs (166 atoms): 2,324 to 5,666 s each on 4 vCPUs (AMD EPYC, Intel Xeon).", "r²SCAN relaxation, 128 runs (166 atoms): 115 to 806 s each on 16 vCPUs (AMD EPYC, Intel Xeon).", "HSE06 single point, 4 runs (166 atoms): 637 to 804 s each on 16 vCPUs (AMD EPYC, Intel Xeon)."]}